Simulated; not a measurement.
{"formula": "WPt", "space_group": "Amm2", "property": "optical response and colour of a metal", "method": {"name": "r²SCAN", "program": "dft", "known_error": "In our tests on 21 metals, its reflectance near 633 nm missed the measured one by 4 percentage points in the median, but by 19 to 28 in copper, TiN and AuAl₂, and in an earlier test by 38 in VN."}, "notes": ["The spectrum is that of independent particles, without local fields or spin–orbit coupling. The free electrons' damping isn't calculated, but taken as 0.1 eV. The transitions between bands are smeared by 0.1 eV, and their lifetimes, which would smooth peaks and dips, are left out.", "A reflectance is a flat surface's at normal incidence, and the colour is that of its mirror reflection in daylight. They and ε are means over polarisations. The film is free-standing and has that mean ε, and the sunlight is AM1.5G. The sphere is far smaller than the wavelength, and a value for a range is a mean over photon energy.", "The lowest plasmon is taken as the first energy at which ε₁ rises through zero with an ε₂ under 2, or under 5 if that zero is sharp."], "structure": {"cell": {"a": 4.49, "b": 8.467, "c": 4.845}, "sites": [["W", "2a", 0, 0, 0], ["W", "4e", 0.5, 0.168, 0.1487], ["Pt", "2b", 0.5, 0, 0.6422], ["Pt", "4d", 0, 0.1686, 0.486]], "relaxed_in": "r²SCAN", "starting_structure": "a calculated one from the Alexandria database"}, "values": {"unscreened_plasma_energy_of_free_electrons_eV": 3.0, "least_unscreened_plasma_energy_over_polarisations_eV": 2.73, "polarisation_of_plasmon_and_onset": "along c", "lowest_plasmon_eV": null, "interband_onset_eV": null, "reflectance_percent": {"450 nm": 58, "550 nm": 59, "633 nm": 58, "650 nm": 58}, "permittivity_at_633_nm": {"ε1": 11, "ε2": 34}, "interband_ε2": {"0.5 eV": 80, "0.75 eV": 60, "1 eV": 54, "1.25 eV": 41, "1.5 eV": 38, "2 eV": 34, "3 eV": 28, "5 eV": 14}, "colour_CIELAB": {"L*": 81, "a*": 0, "b*": 1, "C*": 1}, "sunlight_absorbed_by_an_opaque_piece_percent": 39, "daylight_through_a_10_nm_film_percent": 13, "width_of_hyperbolic_range_eV": 0.0, "absorption_of_a_small_sphere_in_water_um2_per_um3": {"400 to 700 nm": 7.9, "700 to 1350 nm": 3.2}, "mean_interband_ε2_from_800_to_2500_nm": 52}, "ground_state": {"method": "r²SCAN", "program": "dft", "energy_above_hull_meV_per_atom": 79, "magnetic_order": "none"}, "notes_on_the_results": {"notes": ["The free electrons' plasma energy is 3.00 eV (2.7 along a, 2.8 along b and 3.4 along c). The plasmon is given for light polarised along c, where the crystal conducts best. That polarisation's ε₁ first rises through zero at 0.30 eV, but with an ε₂ of 142 that is too damped to count as a plasmon. That polarisation has no plasmon up to 24 eV.", "Up to 8 eV, the mean ε₂ of the transitions between bands has a local peak of 80 at 0.5 eV. For light polarised along c, the ε₂ of the transitions between bands is already over 1 at 0.3 eV, the lowest energy that is looked at, so no onset is given.", "At 633 nm, depending on the polarisation, it reflects 59% along a, 57% along b and 59% along c, a contrast of 3 points by the unrounded values.", "The absorption of a small sphere of it in water has no strong, clear peak between 0.5 and 5 eV, but rises to 37 μm² per μm³ by 5 eV. The sphere's plasmon needs ε₁ near −3.5 and a small ε₂.", "From 0.48 eV to 1.07 eV, ε₁ is negative for one polarisation and positive for another, and that is the widest of several such stretches. But to count as hyperbolic it has to be larger in size than ε₂ in both, and no such range is 0.05 eV wide. Within that stretch it comes nearest at 0.80 eV, where ε is 33 + 60i along a, 28 + 50i along b and −10 + 61i along c.", "The remaining notes are on the crystal's structure and ground state.", "Another structure of this formula, one built by analogy with a form of MoPt, in space group Pmma, lies 60 meV per atom below the crystal."]}, "run_times": {"this_property": ["r²SCAN single point with independent-particle optics (6 atoms, 672 k-points, 336-point k-mesh for the optics, 108 bands, k·p interpolation between the k-points): 1.8 min on 4 vCPUs (Intel Xeon)."]}}